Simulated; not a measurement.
{"material": "MoN on GaSb(110)", "family": "semiconductors under one contact", "design": {"semiconductor": "GaSb", "face": "(110)", "contact": "MoN"}, "name": "MoN on GaSb(110)", "semiconductor": "GaSb", "semiconductor_face": "(110)", "contact": "MoN", "contact_structure": "rock salt", "contact_space_group": "Fm-3m", "spin": "none, so any magnetic order is left out", "terminating_element": null, "segregated_element": null, "method": "Periodic cells of alternating semiconductor and contact, each with two interfaces and its own orientation of the contact, which takes the strain. The learned potential PET-MAD chose each cell's endings and arrangement. Our DFT code then relaxed all but the semiconductor's middle in r²SCAN (PAW, 480 eV). A barrier joins r²SCAN's Fermi level to the bulk's HSE06 band edges through the electrostatic potential in that middle, with spin–orbit coupling in the valence edge. It and the interface energy are means of the cell's two interfaces. The interface energy is against the bulk semiconductor and a bulk supercell of the strained contact that is free to distort, at the chemical potentials given, which are in the middle of any range that is left free, and against the pure element for any added atoms. That supercell has the area in which the cell was searched, and is at least 8 Å thick. The interface energy with no reservoir has each cell at the potentials that favour it least, of those that the two crystals allow. A relaxation has settled once its forces are under 0.12 eV/Å and the next step promises under 0.03 eV, or once they are under 0.35 eV/Å and two steps have gained under 0.03 eV.", "check_against_measurements": {"summary": "The calculated electron barriers were compared with 84 published values, for cleanly laid metals and a few silicides on 16 semiconductors, and their difference between two semiconductors under one contact was 0.42 eV off (root mean square), or 0.38 eV without two partly finished cases. Diamond, SiC, GaN and ZnO were then set aside, as their barriers had been 0.6 to 1.2 eV off in separate checks of changing the contact, and on the other eleven it was 0.30 eV off, against 0.58 eV for predicting none, with barriers that were 0.16 eV too low on average, and nearly 0.4 eV on ZnS, ZnTe and CdTe. The difference between two contacts on one III–V crystal was worse than predicting none, and so was that between two nitrides or other such compounds on Si or Ge. On Ge, counting a later comparison, six of the seven contacts that were calculated under 0.35 eV measure 0.49 to 0.60. The ordered alloys, InAs, GaSb, AlSb, AlP, BP, BAs, BeTe, CdSe, the polar faces of CdS, compound contacts on any of these but Si and Ge, hole barriers, interface energies and the effect of changing the face are unchecked.", "properties": {"electron barrier": {"bar": "missed, with an error in a change of 0.42 eV, against a bar of 0.40 and 1.50 for predicting no change, once two partly finished cases are counted", "least_change_taken_as_resolved": "0.45 eV"}}, "failed": {"a barrier's change between two contacts on one III–V crystal": "an error in a change of 0.22 eV, against a bar of 0.40 and 0.17 for predicting no change", "a barrier's change between two nitrides or other such compounds on Si or Ge": "an error in a change of 0.36 eV, against a bar of 0.40 and 0.26 for predicting no change"}}, "notes": ["every interface is clean and at 0 K; the search lets the outer 3 to 4 Å of each crystal mix, which for a reactive metal can take up most or all of the contact, as that may be only 11 Å thick", "the search is short and can miss the lowest arrangement, and the barriers have no image lowering or band bending", "the k-mesh is shifted to leave out the zone's centre, so states at a band's very edge aren't sampled; a negative barrier means that the Fermi level lies in the band, and its size is rough", "VASP supplied the band edges' small steps from the k-mesh to the true extrema, and the spin–orbit shift"], "caution": "Some of these results are doubtful; see the notes after them.", "electron_barrier_eV": 0.34, "hole_barrier_eV": 0.2, "hse06_band_gap_eV": 0.54, "interface_energy_J_per_m2": 1.27, "interface_energy_with_no_reservoir_J_per_m2": 1.32, "values_are": "means over the cells", "cells_without_a_result": 0, "barrier_standard_error_eV": 0.1, "barrier_standard_error_is": "from the difference between a cell's two interfaces", "chemical_potentials_against_the_elements_eV": {"Ga": -0.23, "Sb": -0.23, "Mo": -0.08, "N": -0.08}, "cells": [{"contact_face": "(100)", "contact_strains_percent": [0.3, -5.5], "area_angstrom2": 53.2, "formula": "Ga27Mo35N39Sb26", "electron_barrier_eV": 0.52, "hole_barrier_eV": 0.02, "interface_energy_J_per_m2": 0.94, "rough_electron_barriers_at_the_semiconductors_upper_and_lower_faces_from_the_field_in_its_middle_eV": [0.27, 0.77], "k_mesh": [4, 4, 1], "largest_force_eV_per_angstrom": 0.109, "relaxation_settled": true, "thickest_mixed_layer_angstrom": 0.0, "contact_atoms": 74, "contact_atoms_over_3.6_angstrom_from_the_semiconductors": 51, "structure_from_the_learned_potential": {"lattice_angstrom": [[0.0, 6.132, 0.0], [-8.672, 0.0, 0.0], [-2.623, 0.015, 43.668]], "species": ["N", "N", "N", "N", "N", "N", "Mo", "Mo", "Mo", "Mo", "Mo", "Mo", "Mo", "Mo", "Mo", "N", "N", "N", "N", "N", "N", "Mo", "Mo", "N", "N", "Sb", "Sb", "Ga", "Ga", "Ga", "Ga", "Sb", "Sb", "Sb", "Sb", "Ga", "Ga", "Sb", "Sb", "Ga", "Ga", "Sb", "Sb", "Ga", "Ga", "Sb", "Sb", "Ga", "Ga", "Sb", "Sb", "Ga", "Ga", "Sb", "Sb", "Ga", "Ga", "Sb", "Sb", "Ga", "Ga", "Sb", "Ga", "Sb", "Ga", "Ga", "Sb", "Ga", "Sb", "Ga", "Sb", "Sb", "Ga", "Sb", "Sb", "Ga", "Ga", "Ga", "N", "Mo", "Mo", "Mo", "Mo", "Mo", "Mo", "N", "N", "N", "N", "N", "N", "N", "N", "N", "Mo", "Mo", "Mo", "Mo", "Mo", "Mo", "N", "N", "N", "Mo", "Mo", "Mo", "Mo", "Mo", "Mo", "N", "N", "N", "N", "N", "N", "Mo", "Mo", "Mo", "Mo", "Mo", "Mo", "N", "N", "N", "N", "N", "N"], "cartesian_positions_angstrom": [[-0.718, 1.622, -18.079], [-3.62, 1.62, -18.076], [-6.508, 1.646, -18.058], [-0.735, 4.902, -17.538], [-3.608, 4.906, -17.553], [-6.509, 4.985, -17.655], [-2.171, 3.12, -17.283], [-2.168, 0.333, -17.216], [-7.939, 0.31, -17.202], [-5.075, 0.309, -17.203], [-7.968, 3.024, -17.259], [-5.05, 3.02, -17.263], [-0.836, 1.829, -15.26], [-3.509, 1.83, -15.265], [-6.511, 1.778, -15.249], [-2.17, 3.481, -15.184], [-2.173, 0.127, -15.213], [-5.004, 0.256, -15.233], [-8.004, 0.254, -15.229], [-7.943, 3.286, -15.192], [-5.07, 3.287, -15.202], [-3.792, 4.779, -14.747], [-0.543, 4.783, -14.744], [-3.92, 4.925, -13.064], [-0.415, 4.928, -13.061], [-6.499, 1.505, -12.26], [-2.154, 1.753, -12.098], [-4.246, 0.137, -11.682], [-0.073, 0.132, -11.676], [-6.501, 3.047, -9.994], [-2.165, 3.119, -9.824], [-4.352, 4.602, -9.66], [-8.647, 4.599, -9.655], [-6.501, 1.59, -7.663], [-2.165, 1.549, -7.623], [-8.646, 0.034, -7.553], [-4.356, 0.033, -7.554], [-4.336, 4.599, -5.42], [0.0, 4.599, -5.42], [-2.168, 3.066, -5.42], [-6.504, 3.066, -5.42], [-2.168, 1.533, -3.252], [-6.504, 1.533, -3.252], [0.0, 0.0, -3.252], [-4.336, 0.0, -3.252], [0.0, 4.599, -1.084], [-4.336, 4.599, -1.084], [-6.504, 3.066, -1.084], [-2.168, 3.066, -1.084], [-6.504, 1.533, 1.084], [-2.168, 1.533, 1.084], [-4.336, 0.0, 1.084], [0.0, 0.0, 1.084], [-4.336, 4.599, 3.252], [0.0, 4.599, 3.252], [-2.168, 3.066, 3.252], [-6.504, 3.066, 3.252], [-2.168, 1.533, 5.42], [-6.504, 1.533, 5.42], [0.0, 0.0, 5.42], [-4.336, 0.0, 5.42], [-4.344, 4.574, 7.574], [-6.525, 3.054, 7.594], [-0.001, 4.613, 7.598], [-2.157, 3.068, 7.599], [-4.317, 0.044, 9.67], [-6.5, 1.515, 9.771], [-0.013, 6.129, 9.789], [-2.168, 1.53, 9.783], [-6.453, 3.188, 11.821], [-0.095, 4.438, 11.834], [-4.296, 4.702, 11.861], [-2.376, 2.884, 12.052], [-6.196, 2.064, 14.31], [-0.563, 1.957, 14.347], [-0.052, 5.134, 14.395], [-3.377, 2.085, 14.422], [-3.784, 5.208, 14.451], [-1.913, 5.097, 14.99], [-7.708, 3.508, 16.37], [-4.783, 3.534, 16.393], [-1.897, 3.537, 16.405], [-1.92, 0.438, 16.454], [-4.828, 0.54, 16.489], [-7.663, 0.527, 16.494], [-6.254, 4.918, 17.04], [-3.371, 2.111, 17.115], [-0.409, 4.908, 17.142], [-3.393, 4.898, 17.148], [-6.247, 2.119, 17.16], [-0.415, 2.155, 17.196], [-1.894, 0.359, 18.526], [-4.802, 0.368, 18.515], [-7.678, 0.374, 18.523], [-6.244, 5.083, 19.278], [-3.36, 5.063, 19.28], [-0.44, 5.08, 19.289], [-3.347, 1.727, 19.269], [-0.452, 1.742, 19.288], [-6.239, 1.748, 19.286], [-4.797, 3.456, 19.552], [-1.896, 3.461, 19.564], [-7.684, 3.459, 19.576], [-1.915, 0.37, 21.197], [-7.674, 0.374, 21.207], [-4.787, 0.374, 21.199], [-1.889, 3.458, 21.694], [-7.696, 3.455, 21.702], [-4.797, 3.451, 21.683], [-3.349, 4.993, 21.542], [-0.456, 5.013, 21.54], [-6.238, 4.995, 21.518], [-3.343, 1.942, 21.342], [-0.459, 1.919, 21.372], [-6.238, 1.932, 21.367], [-0.46, 4.796, 23.65], [-6.229, 4.782, 23.627], [-3.354, 4.772, 23.626], [-0.46, 1.989, 23.534], [-6.242, 1.985, 23.53], [-3.345, 1.977, 23.524], [-1.906, 3.42, 24.308], [-7.684, 3.425, 24.302], [-4.794, 3.399, 24.306], [-1.905, 0.374, 23.344], [-7.681, 0.373, 23.352], [-4.791, 0.373, 23.346]]}, "structure_relaxed_in_r2scan": {"lattice_angstrom": [[0.0, 6.132, 0.0], [-8.672, 0.0, 0.0], [-2.635, -0.135, 43.679]], "species": ["N", "N", "N", "N", "N", "N", "Mo", "Mo", "Mo", "Mo", "Mo", "Mo", "Mo", "Mo", "Mo", "N", "N", "N", "N", "N", "N", "Mo", "Mo", "N", "N", "Sb", "Sb", "Ga", "Ga", "Ga", "Ga", "Sb", "Sb", "Sb", "Sb", "Ga", "Ga", "Sb", "Sb", "Ga", "Ga", "Sb", "Sb", "Ga", "Ga", "Sb", "Sb", "Ga", "Ga", "Sb", "Sb", "Ga", "Ga", "Sb", "Sb", "Ga", "Ga", "Sb", "Sb", "Ga", "Ga", "Sb", "Ga", "Sb", "Ga", "Ga", "Sb", "Ga", "Sb", "Ga", "Sb", "Sb", "Ga", "Sb", "Sb", "Ga", "Ga", "Ga", "N", "Mo", "Mo", "Mo", "Mo", "Mo", "Mo", "N", "N", "N", "N", "N", "N", "N", "N", "N", "Mo", "Mo", "Mo", "Mo", "Mo", "Mo", "N", "N", "N", "Mo", "Mo", "Mo", "Mo", "Mo", "Mo", "N", "N", "N", "N", "N", "N", "Mo", "Mo", "Mo", "Mo", "Mo", "Mo", "N", "N", "N", "N", "N", "N"], "cartesian_positions_angstrom": [[-0.718, 1.661, -17.995], [-3.619, 1.654, -17.991], [-6.502, 1.671, -17.998], [-0.7, 4.932, -17.234], [-3.636, 4.931, -17.229], [-6.503, 5.015, -17.515], [-2.17, 3.125, -17.208], [-2.167, 0.4, -17.089], [-7.927, 0.378, -17.076], [-5.081, 0.376, -17.072], [-7.941, 3.068, -17.205], [-5.065, 3.068, -17.203], [-0.806, 1.901, -15.185], [-3.527, 1.901, -15.182], [-6.504, 1.86, -15.153], [-2.167, 3.551, -15.141], [-2.167, 0.24, -15.131], [-4.992, 0.346, -15.132], [-8.016, 0.345, -15.134], [-7.895, 3.334, -15.15], [-5.111, 3.332, -15.147], [-3.833, 4.765, -14.734], [-0.502, 4.765, -14.735], [-3.933, 4.959, -13.061], [-0.403, 4.959, -13.062], [-6.506, 1.506, -12.193], [-2.171, 1.739, -12.136], [-4.262, 0.13, -11.666], [-0.078, 0.132, -11.667], [-6.506, 3.058, -9.96], [-2.169, 3.125, -9.844], [-4.352, 4.606, -9.647], [-8.659, 4.607, -9.647], [-6.505, 1.586, -7.657], [-2.169, 1.554, -7.637], [-8.657, 0.04, -7.536], [-4.353, 0.04, -7.536], [-4.336, 4.599, -5.42], [0.0, 4.599, -5.42], [-2.168, 3.066, -5.42], [-6.504, 3.066, -5.42], [-2.168, 1.533, -3.252], [-6.504, 1.533, -3.252], [0.0, 0.0, -3.252], [-4.336, 0.0, -3.252], [0.0, 4.599, -1.084], [-4.336, 4.599, -1.084], [-6.504, 3.066, -1.084], [-2.168, 3.066, -1.084], [-6.504, 1.533, 1.084], [-2.168, 1.533, 1.084], [-4.336, 0.0, 1.084], [0.0, 0.0, 1.084], [-4.336, 4.599, 3.252], [0.0, 4.599, 3.252], [-2.168, 3.066, 3.252], [-6.504, 3.066, 3.252], [-2.168, 1.533, 5.42], [-6.504, 1.533, 5.42], [0.0, 0.0, 5.42], [-4.336, 0.0, 5.42], [-4.344, 4.578, 7.582], [-6.519, 3.058, 7.588], [0.012, 4.622, 7.609], [-2.15, 3.085, 7.586], [-4.305, 0.047, 9.682], [-6.482, 1.535, 9.772], [0.003, 6.159, 9.785], [-2.156, 1.538, 9.75], [-6.458, 3.197, 11.829], [-0.114, 4.476, 11.849], [-4.268, 4.699, 11.877], [-2.335, 2.87, 12.024], [-6.154, 2.017, 14.269], [-0.511, 1.831, 14.351], [-0.068, 5.017, 14.444], [-3.323, 2.041, 14.375], [-3.812, 5.204, 14.455], [-1.947, 4.962, 15.025], [-7.722, 3.355, 16.36], [-4.799, 3.354, 16.346], [-1.926, 3.336, 16.392], [-1.962, 0.254, 16.47], [-4.881, 0.341, 16.566], [-7.658, 0.306, 16.554], [-6.252, 4.766, 17.066], [-3.397, 1.931, 17.142], [-0.42, 4.772, 17.158], [-3.395, 4.724, 17.168], [-6.255, 1.904, 17.148], [-0.416, 1.997, 17.204], [-1.906, 0.191, 18.53], [-4.794, 0.205, 18.59], [-7.705, 0.212, 18.587], [-6.25, 4.876, 19.292], [-3.352, 4.876, 19.297], [-0.467, 4.888, 19.3], [-3.344, 1.544, 19.292], [-0.472, 1.556, 19.3], [-6.252, 1.56, 19.307], [-4.808, 3.31, 19.54], [-1.904, 3.326, 19.552], [-7.692, 3.314, 19.572], [-1.917, 0.217, 21.26], [-7.692, 0.236, 21.251], [-4.803, 0.247, 21.248], [-1.893, 3.318, 21.688], [-7.712, 3.298, 21.692], [-4.806, 3.288, 21.67], [-3.375, 4.852, 21.56], [-0.454, 4.867, 21.584], [-6.245, 4.854, 21.547], [-3.334, 1.789, 21.391], [-0.483, 1.776, 21.396], [-6.259, 1.783, 21.418], [-0.462, 4.602, 23.676], [-6.26, 4.594, 23.598], [-3.353, 4.589, 23.605], [-0.469, 1.811, 23.604], [-6.24, 1.825, 23.614], [-3.365, 1.82, 23.607], [-1.926, 3.343, 24.4], [-7.678, 3.339, 24.402], [-4.806, 3.387, 24.41], [-1.927, 0.248, 23.407], [-7.682, 0.251, 23.403], [-4.803, 0.244, 23.402]]}}, {"contact_face": "(110)", "contact_strains_percent": [0.3, 0.3], "area_angstrom2": 53.2, "formula": "Ga23Mo36N36Sb25", "electron_barrier_eV": 0.23, "hole_barrier_eV": 0.31, "interface_energy_J_per_m2": 1.39, "rough_electron_barriers_at_the_semiconductors_upper_and_lower_faces_from_the_field_in_its_middle_eV": [0.13, 0.32], "k_mesh": [4, 4, 1], "largest_force_eV_per_angstrom": 0.105, "relaxation_settled": true, "thickest_mixed_layer_angstrom": 0.0, "contact_atoms": 72, "contact_atoms_over_3.6_angstrom_from_the_semiconductors": 56, "structure_from_the_learned_potential": {"lattice_angstrom": [[4.336, 6.132, 0.0], [-4.336, 6.132, 0.0], [-2.136, 0.064, 40.508]], "species": ["Mo", "Mo", "Mo", "Mo", "N", "N", "N", "N", "N", "N", "N", "N", "Mo", "Mo", "Mo", "Mo", "Mo", "Mo", "Mo", "Mo", "N", "N", "N", "N", "Ga", "Ga", "Sb", "Sb", "Sb", "Ga", "Sb", "Ga", "Ga", "Sb", "Ga", "Sb", "Sb", "Sb", "Ga", "Ga", "Sb", "Sb", "Ga", "Ga", "Sb", "Sb", "Ga", "Ga", "Sb", "Sb", "Ga", "Ga", "Sb", "Sb", "Ga", "Ga", "Sb", "Sb", "Ga", "Ga", "Ga", "Ga", "Sb", "Sb", "Sb", "Sb", "Ga", "Ga", "Sb", "Sb", "Sb", "Ga", "N", "N", "Mo", "N", "Mo", "N", "Mo", "Mo", "Mo", "Mo", "Mo", "Mo", "N", "N", "N", "N", "N", "N", "N", "N", "Mo", "Mo", "Mo", "Mo", "Mo", "Mo", "Mo", "Mo", "N", "N", "N", "N", "Mo", "Mo", "Mo", "Mo", "N", "N", "N", "N", "Mo", "Mo", "Mo", "Mo", "N", "N", "N", "N"], "cartesian_positions_angstrom": [[1.143, 8.171, -17.303], [1.143, 2.039, -17.301], [1.16, 5.194, -17.208], [-3.176, 5.194, -17.207], [-0.916, 2.048, -17.225], [-0.916, 8.181, -17.225], [3.408, 5.151, -17.064], [-0.929, 5.152, -17.064], [1.425, 8.236, -15.263], [1.425, 2.104, -15.262], [1.425, 5.158, -15.199], [-2.911, 5.158, -15.199], [-0.689, 8.219, -15.118], [-0.69, 2.087, -15.119], [3.66, 5.156, -15.011], [-0.676, 5.156, -15.011], [1.138, 6.726, -13.818], [-3.198, 6.726, -13.818], [1.131, 9.719, -13.803], [1.131, 3.587, -13.803], [3.36, 6.722, -13.786], [-0.976, 6.722, -13.786], [-0.974, 9.727, -13.771], [-0.974, 3.595, -13.771], [1.276, 5.229, -11.54], [-3.06, 5.229, -11.54], [0.933, 8.18, -11.458], [0.933, 2.048, -11.458], [-0.819, 5.054, -9.925], [-1.311, 8.619, -9.935], [3.517, 5.054, -9.925], [-1.311, 2.487, -9.935], [-0.063, 6.131, -7.579], [2.161, 7.672, -7.578], [4.273, 6.131, -7.579], [-2.175, 7.672, -7.578], [0.0, 10.731, -5.42], [0.0, 4.599, -5.42], [-2.168, 9.198, -5.42], [-2.168, 3.066, -5.42], [-2.168, 7.665, -3.252], [2.168, 7.665, -3.252], [0.0, 0.0, -3.252], [0.0, 6.132, -3.252], [0.0, 10.731, -1.084], [0.0, 4.599, -1.084], [-2.168, 9.198, -1.084], [-2.168, 3.066, -1.084], [-2.168, 7.665, 1.084], [2.168, 7.665, 1.084], [-4.336, 6.132, 1.084], [0.0, 6.132, 1.084], [0.0, 10.731, 3.252], [0.0, 4.599, 3.252], [2.168, 3.066, 3.252], [-2.168, 3.066, 3.252], [-2.168, 7.665, 5.42], [2.168, 7.665, 5.42], [-4.336, 6.132, 5.42], [0.0, 6.132, 5.42], [2.14, 9.218, 7.539], [2.121, 3.068, 7.578], [0.008, 4.615, 7.581], [0.008, 10.736, 7.614], [1.432, 8.024, 9.857], [1.141, 1.986, 9.92], [0.74, 5.477, 10.0], [-3.563, 5.517, 10.01], [2.982, 5.186, 11.534], [-1.364, 5.041, 11.535], [-0.94, 8.332, 11.564], [-1.014, 2.185, 11.692], [-3.264, 6.68, 13.858], [1.074, 6.684, 13.869], [-1.152, 6.661, 13.873], [1.065, 3.685, 13.922], [3.191, 6.688, 13.895], [1.062, 9.813, 13.928], [-1.149, 3.673, 13.956], [-1.162, 9.832, 13.974], [1.387, 2.094, 15.106], [-2.958, 5.206, 15.221], [1.384, 8.23, 15.115], [1.374, 5.202, 15.227], [-0.851, 8.223, 15.302], [-0.848, 5.215, 15.377], [3.49, 5.232, 15.385], [-0.851, 2.096, 15.318], [1.133, 2.106, 17.157], [-3.179, 5.198, 17.324], [1.132, 8.239, 17.163], [1.156, 5.196, 17.327], [-1.09, 8.206, 17.33], [-1.09, 2.077, 17.338], [-1.102, 5.262, 17.425], [3.235, 5.26, 17.429], [1.488, 3.496, 18.69], [1.443, 6.836, 18.693], [1.488, 9.632, 18.693], [-2.893, 6.838, 18.69], [3.617, 6.779, 18.906], [-0.626, 3.649, 18.733], [-0.72, 6.78, 18.903], [-0.627, 9.779, 18.732], [-0.933, 5.126, 20.351], [-0.958, 8.479, 20.375], [3.403, 5.129, 20.353], [-0.958, 2.348, 20.376], [1.281, 8.255, 20.387], [-3.064, 5.187, 20.185], [-3.055, 8.255, 20.385], [1.272, 5.184, 20.186], [-2.796, 6.594, 21.875], [1.563, 3.798, 21.894], [1.54, 6.593, 21.874], [1.562, 9.93, 21.894], [-0.49, 9.864, 21.924], [3.741, 6.73, 21.771], [-0.489, 3.731, 21.925], [-0.595, 6.729, 21.769]]}, "structure_relaxed_in_r2scan": {"lattice_angstrom": [[4.336, 6.132, 0.0], [-4.336, 6.132, 0.0], [-2.304, 0.103, 40.416]], "species": ["Mo", "Mo", "Mo", "Mo", "N", "N", "N", "N", "N", "N", "N", "N", "Mo", "Mo", "Mo", "Mo", "Mo", "Mo", "Mo", "Mo", "N", "N", "N", "N", "Ga", "Ga", "Sb", "Sb", "Sb", "Ga", "Sb", "Ga", "Ga", "Sb", "Ga", "Sb", "Sb", "Sb", "Ga", "Ga", "Sb", "Sb", "Ga", "Ga", "Sb", "Sb", "Ga", "Ga", "Sb", "Sb", "Ga", "Ga", "Sb", "Sb", "Ga", "Ga", "Sb", "Sb", "Ga", "Ga", "Ga", "Ga", "Sb", "Sb", "Sb", "Sb", "Ga", "Ga", "Sb", "Sb", "Sb", "Ga", "N", "N", "Mo", "N", "Mo", "N", "Mo", "Mo", "Mo", "Mo", "Mo", "Mo", "N", "N", "N", "N", "N", "N", "N", "N", "Mo", "Mo", "Mo", "Mo", "Mo", "Mo", "Mo", "Mo", "N", "N", "N", "N", "Mo", "Mo", "Mo", "Mo", "N", "N", "N", "N", "Mo", "Mo", "Mo", "Mo", "N", "N", "N", "N"], "cartesian_positions_angstrom": [[1.38, 8.062, -17.356], [1.381, 1.928, -17.359], [1.385, 5.098, -17.219], [-2.952, 5.094, -17.219], [-0.646, 1.965, -17.12], [-0.647, 8.097, -17.12], [3.658, 5.056, -16.926], [-0.677, 5.056, -16.925], [1.516, 8.191, -15.279], [1.516, 2.06, -15.281], [1.526, 5.116, -15.182], [-2.81, 5.117, -15.182], [-0.585, 8.175, -14.988], [-0.584, 2.043, -14.988], [3.729, 5.11, -14.854], [-0.607, 5.109, -14.853], [1.155, 6.684, -13.826], [-3.18, 6.685, -13.826], [1.142, 9.676, -13.816], [1.143, 3.544, -13.816], [3.316, 6.697, -13.737], [-1.021, 6.697, -13.737], [-1.027, 9.665, -13.727], [-1.027, 3.533, -13.726], [1.341, 5.181, -11.53], [-2.996, 5.181, -11.53], [0.922, 8.172, -11.446], [0.922, 2.04, -11.446], [-0.743, 5.031, -9.926], [-1.314, 8.597, -9.932], [3.593, 5.031, -9.926], [-1.314, 2.465, -9.932], [-0.083, 6.121, -7.575], [2.145, 7.675, -7.576], [4.252, 6.121, -7.575], [-2.191, 7.674, -7.576], [0.0, 10.731, -5.42], [0.0, 4.599, -5.42], [-2.168, 9.198, -5.42], [-2.168, 3.066, -5.42], [-2.168, 7.665, -3.252], [2.168, 7.665, -3.252], [0.0, 0.0, -3.252], [0.0, 6.132, -3.252], [0.0, 10.731, -1.084], [0.0, 4.599, -1.084], [-2.168, 9.198, -1.084], [-2.168, 3.066, -1.084], [-2.168, 7.665, 1.084], [2.168, 7.665, 1.084], [-4.336, 6.132, 1.084], [0.0, 6.132, 1.084], [0.0, 10.731, 3.252], [0.0, 4.599, 3.252], [2.168, 3.066, 3.252], [-2.168, 3.066, 3.252], [-2.168, 7.665, 5.42], [2.168, 7.665, 5.42], [-4.336, 6.132, 5.42], [0.0, 6.132, 5.42], [2.135, 9.223, 7.514], [2.072, 3.052, 7.596], [-0.014, 4.648, 7.589], [-0.022, 10.727, 7.616], [1.496, 8.15, 9.878], [1.079, 1.932, 9.916], [0.754, 5.574, 9.996], [-3.553, 5.408, 10.047], [2.967, 5.194, 11.534], [-1.33, 5.069, 11.542], [-0.997, 8.289, 11.555], [-0.983, 2.16, 11.702], [-3.389, 6.657, 13.852], [0.948, 6.666, 13.853], [-1.223, 6.684, 13.934], [0.952, 3.685, 13.886], [3.125, 6.676, 13.933], [0.952, 9.808, 13.871], [-1.202, 3.67, 13.963], [-1.23, 9.796, 13.976], [1.361, 2.092, 15.012], [-2.951, 5.178, 15.112], [1.371, 8.231, 14.998], [1.384, 5.183, 15.12], [-0.848, 8.229, 15.327], [-0.856, 5.2, 15.403], [3.483, 5.19, 15.41], [-0.849, 2.094, 15.323], [1.289, 2.091, 17.076], [-3.018, 5.16, 17.236], [1.287, 8.228, 17.066], [1.317, 5.157, 17.239], [-0.973, 8.191, 17.378], [-0.973, 2.065, 17.372], [-0.985, 5.21, 17.49], [3.353, 5.211, 17.49], [1.6, 3.471, 18.642], [1.563, 6.827, 18.61], [1.602, 9.604, 18.639], [-2.775, 6.826, 18.616], [3.781, 6.728, 18.819], [-0.43, 3.568, 18.706], [-0.553, 6.726, 18.82], [-0.427, 9.702, 18.704], [-0.879, 5.066, 20.294], [-0.883, 8.385, 20.316], [3.458, 5.064, 20.294], [-0.882, 2.25, 20.318], [1.389, 8.2, 20.331], [-2.961, 5.165, 20.203], [-2.947, 8.199, 20.335], [1.376, 5.168, 20.202], [-2.735, 6.524, 21.904], [1.636, 3.774, 21.895], [1.602, 6.524, 21.905], [1.637, 9.906, 21.896], [-0.366, 9.82, 21.865], [3.853, 6.626, 21.759], [-0.366, 3.688, 21.866], [-0.483, 6.629, 21.759]]}}, {"contact_face": "(110)", "contact_strains_percent": [0.3, 0.3], "area_angstrom2": 79.8, "formula": "Ga39Mo54N54Sb39", "electron_barrier_eV": 0.26, "hole_barrier_eV": 0.27, "interface_energy_J_per_m2": 1.48, "rough_electron_barriers_at_the_semiconductors_upper_and_lower_faces_from_the_field_in_its_middle_eV": [0.11, 0.42], "k_mesh": [4, 4, 1], "largest_force_eV_per_angstrom": 0.205, "relaxation_settled": false, "thickest_mixed_layer_angstrom": 0.0, "contact_atoms": 108, "contact_atoms_over_3.6_angstrom_from_the_semiconductors": 81, "structure_from_the_learned_potential": {"lattice_angstrom": [[4.336, 6.132, 0.0], [-8.672, 6.132, 0.0], [1.305, -3.676, 43.085]], "species": ["Mo", "Mo", "Mo", "Mo", "Mo", "Mo", "N", "N", "N", "N", "N", "N", "N", "N", "N", "N", "N", "N", "Mo", "Mo", "Mo", "Mo", "Mo", "Mo", "Mo", "N", "N", "Mo", "Mo", "Mo", "N", "Mo", "Mo", "N", "N", "N", "Ga", "Ga", "Sb", "Sb", "Ga", "Sb", "Ga", "Sb", "Sb", "Ga", "Sb", "Ga", "Sb", "Ga", "Ga", "Sb", "Ga", "Sb", "Ga", "Sb", "Ga", "Sb", "Sb", "Ga", "Sb", "Sb", "Sb", "Ga", "Ga", "Ga", "Sb", "Sb", "Sb", "Ga", "Ga", "Ga", "Sb", "Sb", "Sb", "Ga", "Ga", "Ga", "Sb", "Sb", "Sb", "Ga", "Ga", "Ga", "Sb", "Sb", "Sb", "Ga", "Ga", "Ga", "Sb", "Sb", "Sb", "Ga", "Ga", "Ga", "Ga", "Sb", "Sb", "Ga", "Ga", "Sb", "Sb", "Ga", "Ga", "Sb", "Sb", "Ga", "Sb", "Sb", "Sb", "Ga", "Ga", "Ga", "N", "N", "N", "Mo", "Mo", "N", "Mo", "N", "Mo", "Mo", "N", "Mo", "Mo", "Mo", "Mo", "Mo", "Mo", "Mo", "N", "N", "N", "N", "N", "N", "N", "N", "N", "N", "N", "N", "Mo", "Mo", "Mo", "Mo", "Mo", "Mo", "Mo", "Mo", "Mo", "Mo", "Mo", "Mo", "N", "N", "N", "N", "N", "N", "Mo", "Mo", "Mo", "Mo", "Mo", "Mo", "N", "N", "N", "N", "N", "N", "Mo", "Mo", "Mo", "Mo", "Mo", "Mo", "N", "N", "N", "N", "N", "N"], "cartesian_positions_angstrom": [[-0.313, 1.946, -19.764], [1.113, 7.037, -19.806], [-6.129, 9.02, -19.688], [-1.812, 5.948, -19.725], [-4.75, 4.941, -19.742], [-3.231, 10.099, -19.632], [-1.096, 4.003, -19.72], [-4.018, 2.988, -19.709], [1.835, 5.075, -19.571], [-2.597, 8.103, -19.475], [-8.277, 6.093, -19.471], [-5.48, 7.079, -19.637], [1.034, 7.269, -17.755], [-0.399, 2.127, -17.712], [-1.868, 6.226, -17.711], [-4.814, 5.193, -17.694], [-6.199, 9.261, -17.654], [-3.349, 10.285, -17.588], [-1.203, 4.226, -17.642], [-4.11, 3.208, -17.62], [1.732, 5.274, -17.522], [-2.642, 8.306, -17.428], [-8.352, 6.258, -17.402], [-5.503, 7.252, -17.49], [-1.767, 1.337, -16.362], [0.368, 4.43, -16.377], [-2.538, 3.421, -16.377], [-0.346, 6.435, -16.34], [1.144, 2.339, -16.275], [-3.248, 5.396, -16.298], [-1.057, 8.526, -16.229], [-4.681, 9.463, -16.191], [-6.09, 4.403, -16.196], [3.242, 5.469, -16.182], [-3.975, 7.475, -16.138], [-6.82, 6.487, -16.119], [0.864, 7.914, -14.268], [-0.698, 2.528, -14.169], [-1.296, 5.177, -14.04], [2.226, 3.367, -13.878], [-3.335, 10.122, -13.871], [-4.445, 4.419, -13.891], [-4.138, 11.795, -12.132], [-2.379, 8.041, -12.05], [2.438, 7.47, -11.97], [-0.206, 6.422, -11.943], [-6.518, 7.534, -11.848], [-4.269, 6.163, -11.834], [-0.004, 4.681, -9.87], [-2.106, 3.034, -9.844], [2.159, 3.08, -9.778], [-4.306, 4.55, -9.739], [-2.212, 9.22, -9.71], [-4.348, 10.747, -9.696], [0.011, 6.116, -7.616], [2.168, 7.688, -7.609], [-4.323, 6.122, -7.596], [-6.506, 7.676, -7.594], [-2.153, 7.653, -7.582], [4.324, 6.165, -7.561], [-4.336, 4.599, -5.42], [-4.336, 10.731, -5.42], [0.0, 4.599, -5.42], [-2.168, 9.198, -5.42], [-6.504, 9.198, -5.42], [-2.168, 3.066, -5.42], [-2.168, 7.665, -3.252], [-6.504, 7.665, -3.252], [-2.168, 1.533, -3.252], [-4.336, 6.132, -3.252], [-4.336, 12.264, -3.252], [0.0, 6.132, -3.252], [-4.336, 4.599, -1.084], [-4.336, 10.731, -1.084], [0.0, 4.599, -1.084], [-2.168, 9.198, -1.084], [-6.504, 9.198, -1.084], [-2.168, 3.066, -1.084], [-2.168, 7.665, 1.084], [-6.504, 7.665, 1.084], [-2.168, 1.533, 1.084], [-4.336, 6.132, 1.084], [4.336, 6.132, 1.084], [0.0, 6.132, 1.084], [-4.336, 4.599, 3.252], [-4.336, 10.731, 3.252], [0.0, 4.599, 3.252], [-2.168, 9.198, 3.252], [-6.504, 9.198, 3.252], [-2.168, 3.066, 3.252], [-2.168, 7.665, 5.42], [-6.504, 7.665, 5.42], [-2.168, 1.533, 5.42], [-4.336, 6.132, 5.42], [4.336, 6.132, 5.42], [0.0, 6.132, 5.42], [2.116, 3.115, 7.496], [-4.348, 10.71, 7.546], [-4.3, 4.622, 7.596], [-2.14, 9.221, 7.608], [-2.15, 3.025, 7.63], [-0.022, 4.62, 7.67], [-6.596, 7.669, 9.596], [-4.375, 6.288, 9.652], [-4.29, 12.131, 9.776], [2.14, 7.485, 9.784], [-2.49, 8.097, 10.049], [0.161, 5.384, 10.268], [1.817, 3.561, 11.562], [-3.48, 10.368, 11.619], [-4.387, 4.713, 11.754], [-1.567, 6.287, 11.841], [-0.852, 2.348, 11.928], [0.695, 8.165, 12.066], [-7.05, 6.886, 13.941], [-4.121, 7.912, 13.958], [3.097, 5.886, 14.034], [-4.825, 9.93, 14.024], [-6.294, 4.809, 14.004], [0.227, 4.887, 14.061], [0.905, 2.744, 14.051], [-1.252, 8.949, 14.056], [-3.379, 5.812, 14.095], [-0.471, 6.88, 14.138], [-2.681, 3.814, 14.161], [-1.926, 1.726, 14.217], [-5.7, 7.707, 15.188], [0.142, 0.499, 15.353], [-2.811, 8.744, 15.28], [1.579, 5.648, 15.37], [-4.272, 3.616, 15.385], [-1.328, 4.67, 15.334], [-3.54, 10.696, 15.481], [2.264, 3.549, 15.456], [-4.973, 5.606, 15.445], [-0.539, 2.543, 15.523], [-2.009, 6.677, 15.491], [0.84, 7.661, 15.572], [-5.594, 7.532, 17.248], [0.234, 0.338, 17.498], [-2.706, 8.545, 17.37], [1.626, 5.432, 17.473], [-4.184, 3.42, 17.459], [-1.3, 4.446, 17.347], [-4.867, 5.371, 17.474], [-3.4, 10.515, 17.597], [2.363, 3.364, 17.535], [-1.936, 6.44, 17.513], [-0.481, 2.235, 17.528], [0.924, 7.374, 17.571], [-0.03, 5.194, 18.813], [-4.331, 8.299, 18.736], [-2.778, 4.249, 18.853], [2.969, 6.208, 19.012], [-6.948, 7.335, 18.86], [-1.409, 9.306, 18.876], [-3.584, 6.369, 18.825], [0.718, 3.204, 18.94], [-6.312, 5.327, 18.985], [-0.659, 7.312, 19.016], [-2.124, 2.297, 18.867], [-5.006, 10.377, 19.019], [-0.724, 2.307, 20.439], [-4.61, 5.556, 20.46], [1.032, 7.567, 20.453], [2.195, 3.37, 20.449], [-3.281, 10.62, 20.416], [-2.105, 6.454, 20.434], [-4.19, 3.506, 20.479], [0.285, 0.463, 20.412], [-2.816, 8.562, 20.401], [-1.264, 4.482, 20.448], [1.456, 5.491, 20.46], [-5.493, 7.655, 20.482], [2.983, 6.223, 21.863], [-1.458, 9.265, 22.009], [-0.067, 5.18, 22.094], [-7.014, 7.323, 22.033], [-4.119, 8.363, 22.144], [-2.729, 4.252, 22.061], [-0.676, 7.283, 21.888], [-4.964, 10.381, 21.85], [-3.524, 6.371, 22.076], [-2.124, 2.281, 22.02], [0.714, 3.2, 21.945], [-6.326, 5.311, 21.902]]}, "structure_relaxed_in_r2scan": {"lattice_angstrom": [[4.336, 6.132, 0.0], [-8.672, 6.132, 0.0], [1.458, -3.528, 43.092]], "species": ["Mo", "Mo", "Mo", "Mo", "Mo", "Mo", "N", "N", "N", "N", "N", "N", "N", "N", "N", "N", "N", "N", "Mo", "Mo", "Mo", "Mo", "Mo", "Mo", "Mo", "N", "N", "Mo", "Mo", "Mo", "N", "Mo", "Mo", "N", "N", "N", "Ga", "Ga", "Sb", "Sb", "Ga", "Sb", "Ga", "Sb", "Sb", "Ga", "Sb", "Ga", "Sb", "Ga", "Ga", "Sb", "Ga", "Sb", "Ga", "Sb", "Ga", "Sb", "Sb", "Ga", "Sb", "Sb", "Sb", "Ga", "Ga", "Ga", "Sb", "Sb", "Sb", "Ga", "Ga", "Ga", "Sb", "Sb", "Sb", "Ga", "Ga", "Ga", "Sb", "Sb", "Sb", "Ga", "Ga", "Ga", "Sb", "Sb", "Sb", "Ga", "Ga", "Ga", "Sb", "Sb", "Sb", "Ga", "Ga", "Ga", "Ga", "Sb", "Sb", "Ga", "Ga", "Sb", "Sb", "Ga", "Ga", "Sb", "Sb", "Ga", "Sb", "Sb", "Sb", "Ga", "Ga", "Ga", "N", "N", "N", "Mo", "Mo", "N", "Mo", "N", "Mo", "Mo", "N", "Mo", "Mo", "Mo", "Mo", "Mo", "Mo", "Mo", "N", "N", "N", "N", "N", "N", "N", "N", "N", "N", "N", "N", "Mo", "Mo", "Mo", "Mo", "Mo", "Mo", "Mo", "Mo", "Mo", "Mo", "Mo", "Mo", "N", "N", "N", "N", "N", "N", "Mo", "Mo", "Mo", "Mo", "Mo", "Mo", "N", "N", "N", "N", "N", "N", "Mo", "Mo", "Mo", "Mo", "Mo", "Mo", "N", "N", "N", "N", "N", "N"], "cartesian_positions_angstrom": [[-0.394, 2.008, -19.77], [1.141, 7.174, -19.86], [-6.046, 9.175, -19.799], [-1.837, 6.09, -19.776], [-4.63, 5.109, -19.845], [-3.287, 10.19, -19.691], [-1.223, 4.099, -19.645], [-4.013, 3.164, -19.704], [1.89, 5.247, -19.558], [-2.568, 8.248, -19.43], [-8.33, 6.201, -19.412], [-5.411, 7.259, -19.556], [0.996, 7.259, -17.83], [-0.394, 2.128, -17.745], [-1.862, 6.276, -17.757], [-4.789, 5.233, -17.758], [-6.206, 9.282, -17.736], [-3.345, 10.31, -17.631], [-1.172, 4.259, -17.588], [-4.077, 3.248, -17.572], [1.715, 5.294, -17.487], [-2.623, 8.335, -17.344], [-8.374, 6.264, -17.335], [-5.491, 7.313, -17.414], [-1.771, 1.328, -16.406], [0.396, 4.36, -16.354], [-2.481, 3.344, -16.409], [-0.318, 6.404, -16.369], [1.16, 2.328, -16.315], [-3.2, 5.35, -16.368], [-0.984, 8.467, -16.258], [-4.678, 9.455, -16.245], [-6.038, 4.37, -16.279], [3.245, 5.392, -16.204], [-3.942, 7.395, -16.166], [-6.779, 6.415, -16.158], [0.94, 7.868, -14.302], [-0.706, 2.459, -14.214], [-1.204, 5.142, -14.06], [2.231, 3.338, -13.904], [-3.338, 10.08, -13.911], [-4.396, 4.381, -13.952], [-4.118, 11.787, -12.154], [-2.372, 8.049, -12.041], [2.423, 7.452, -11.937], [-0.243, 6.395, -11.896], [-6.482, 7.516, -11.855], [-4.244, 6.125, -11.85], [-0.006, 4.646, -9.836], [-2.128, 3.016, -9.814], [2.183, 3.063, -9.785], [-4.316, 4.537, -9.732], [-2.234, 9.219, -9.686], [-4.349, 10.764, -9.697], [0.011, 6.114, -7.608], [2.167, 7.681, -7.591], [-4.326, 6.119, -7.595], [-6.508, 7.675, -7.592], [-2.153, 7.647, -7.571], [4.323, 6.163, -7.559], [-4.336, 4.599, -5.42], [-4.336, 10.731, -5.42], [0.0, 4.599, -5.42], [-2.168, 9.198, -5.42], [-6.504, 9.198, -5.42], [-2.168, 3.066, -5.42], [-2.168, 7.665, -3.252], [-6.504, 7.665, -3.252], [-2.168, 1.533, -3.252], [-4.336, 6.132, -3.252], [-4.336, 12.264, -3.252], [0.0, 6.132, -3.252], [-4.336, 4.599, -1.084], [-4.336, 10.731, -1.084], [0.0, 4.599, -1.084], [-2.168, 9.198, -1.084], [-6.504, 9.198, -1.084], [-2.168, 3.066, -1.084], [-2.168, 7.665, 1.084], [-6.504, 7.665, 1.084], [-2.168, 1.533, 1.084], [-4.336, 6.132, 1.084], [4.336, 6.132, 1.084], [0.0, 6.132, 1.084], [-4.336, 4.599, 3.252], [-4.336, 10.731, 3.252], [0.0, 4.599, 3.252], [-2.168, 9.198, 3.252], [-6.504, 9.198, 3.252], [-2.168, 3.066, 3.252], [-2.168, 7.665, 5.42], [-6.504, 7.665, 5.42], [-2.168, 1.533, 5.42], [-4.336, 6.132, 5.42], [4.336, 6.132, 5.42], [0.0, 6.132, 5.42], [2.133, 3.108, 7.484], [-4.339, 10.708, 7.542], [-4.278, 4.655, 7.614], [-2.124, 9.24, 7.616], [-2.158, 3.003, 7.626], [-0.03, 4.585, 7.62], [-6.591, 7.66, 9.569], [-4.327, 6.347, 9.69], [-4.293, 12.122, 9.773], [2.131, 7.468, 9.766], [-2.433, 8.188, 10.095], [0.156, 5.406, 10.16], [1.774, 3.593, 11.464], [-3.393, 10.435, 11.679], [-4.174, 4.825, 11.83], [-1.349, 6.434, 11.864], [-0.677, 2.458, 11.951], [0.952, 8.258, 12.122], [-6.782, 6.99, 13.988], [-3.808, 8.032, 14.003], [3.359, 5.989, 14.093], [-4.532, 10.072, 14.157], [-5.993, 4.932, 14.083], [0.467, 4.957, 14.086], [1.194, 2.883, 14.147], [-0.97, 9.032, 14.071], [-3.092, 5.955, 14.152], [-0.25, 7.0, 14.166], [-2.351, 3.93, 14.18], [-1.668, 1.886, 14.306], [-5.412, 7.891, 15.153], [0.384, 0.723, 15.3], [-2.537, 8.935, 15.277], [1.784, 5.831, 15.314], [-4.001, 3.813, 15.273], [-1.084, 4.882, 15.36], [-3.254, 10.907, 15.551], [2.522, 3.739, 15.508], [-4.725, 5.813, 15.488], [-0.268, 2.752, 15.617], [-1.783, 6.858, 15.591], [1.01, 7.832, 15.599], [-5.336, 7.817, 17.242], [0.392, 0.67, 17.469], [-2.47, 8.841, 17.417], [2.014, 5.785, 17.4], [-3.998, 3.688, 17.319], [-1.287, 4.72, 17.414], [-4.68, 5.673, 17.538], [-3.176, 10.749, 17.639], [2.726, 3.665, 17.542], [-1.839, 6.733, 17.667], [-0.408, 2.513, 17.644], [1.182, 7.687, 17.579], [0.271, 5.529, 18.533], [-4.143, 8.525, 18.818], [-2.816, 4.444, 18.874], [3.209, 6.469, 19.042], [-6.746, 7.651, 18.794], [-1.013, 9.612, 18.879], [-3.431, 6.575, 19.017], [0.985, 3.588, 18.745], [-6.202, 5.695, 18.925], [-0.406, 7.583, 18.966], [-1.974, 2.583, 18.985], [-4.731, 10.641, 19.025], [-0.402, 2.62, 20.399], [-4.718, 5.68, 20.466], [1.158, 7.735, 20.503], [2.324, 3.638, 20.36], [-3.013, 10.89, 20.476], [-1.732, 6.768, 20.527], [-4.017, 3.728, 20.582], [0.484, 0.741, 20.443], [-2.526, 8.889, 20.422], [-1.116, 4.794, 20.36], [1.655, 5.747, 20.405], [-5.434, 7.916, 20.514], [3.192, 6.473, 21.84], [-1.302, 9.533, 22.143], [0.064, 5.436, 22.075], [-6.959, 7.606, 22.228], [-3.951, 8.623, 22.127], [-2.494, 4.526, 22.071], [-0.551, 7.62, 22.052], [-4.758, 10.642, 21.826], [-3.34, 6.65, 21.982], [-1.935, 2.59, 21.93], [0.897, 3.525, 21.934], [-6.277, 5.674, 22.084]]}}], "notes_on_the_results": {"notes": ["the relaxation of cell 3 stopped before it had settled, so those values aren't a fully relaxed interface's", "at this strain the contact's ideal crystal is unstable, and distorts in the cell as it does in the bulk; the interface energy is rough, since a thin film needn't distort just as that bulk does, and each 0.03 eV an atom between them is worth about 0.3 J/m², or 26% of the interface energy", "at electron barriers under 0.20 eV the Fermi level is inside r²SCAN's own conduction band, whose electrons may hold the barrier up", "at hole barriers under −0.07 eV the Fermi level is inside r²SCAN's own valence band, whose holes may hold the barrier up", "the search could add or remove atoms at the chemical potentials given, as if from a reservoir, and the interface energy includes what that gained; had the two crystals been their only source, with pure elements left over, the same cells would give 1.32 J/m², or less if those elements reacted in turn", "the learned potential has this contact's own cell up to 44% from r²SCAN's, so its choice of cells is less sure", "the calculated gap is 0.2 to 0.4 eV narrower than the measured one"]}, "run_times": ["structure search with the learned potential PET-MAD, 4 runs (120 to 197 atoms): 583 to 965 s each on 16 vCPUs (AMD EPYC, Intel Xeon).", "r²SCAN relaxation in our DFT code, 3 runs (120 to 186 atoms): 285 to 1,085 s each on 16 vCPUs (AMD EPYC, Intel Xeon).", "r²SCAN single point in our DFT code (127 atoms): 658 s on 16 vCPUs (AMD EPYC).", "r²SCAN single point in our DFT code (120 atoms): 245 s on 16 vCPUs (AMD EPYC).", "r²SCAN single point in our DFT code (186 atoms): 186 s on 60 vCPUs (AMD EPYC).", "relaxation of the strained bulk contact with the learned potential PET-MAD, 3 runs (2 atoms): 15 to 19 s each on 4 vCPUs (Intel Xeon).", "relaxations of a shaken bulk supercell with the learned potential PET-MAD, 3 runs (48 to 72 atoms): 40 to 50 s each on 16 vCPUs (Intel Xeon).", "r²SCAN relaxation of a bulk supercell of the contact in our DFT code, 3 runs (48 to 72 atoms): 39 to 64 s each on 16 vCPUs (AMD EPYC).", "r²SCAN single point of a bulk supercell of the contact in our DFT code, 6 runs (48 to 72 atoms): 35 to 117 s each on 16 vCPUs (AMD EPYC, Intel Xeon).", "r²SCAN single points of the bulk references in our DFT code (2 atoms): 6 s on 16 vCPUs (AMD EPYC)."]}